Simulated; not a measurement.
{"subject": "Diffusion of one Ta adatom on Cu(100)", "series": ["Adatoms on Cu(100), in which the adatom changes", "Ta adatoms on metals' fcc (100) faces, in which the substrate's metal changes"], "substrate": "The cell has Cu₈₀ and one adatom, in 10.07 × 10.07 Å at 90°, and is 22.6 Å high. It was cut from the fcc crystal (a = 3.561 Å in r²SCAN+rVV10), with close-packed rows along x, and its lowest 32 atoms are held. The clean slab was relaxed in each semilocal method, also from one random shake, which found nothing lower by over 0.02 eV. No other reconstruction was tried, whatever the real face does.", "method": {"r²SCAN+rVV10": "Plane-wave PAW in the DFT code, with a cutoff of 450 eV (the middle of a smooth one), 3 × 3 k-points centred on Γ, Gaussian smearing of 0.15 eV extrapolated to zero, and a dipole correction. Spin is collinear, with a free moment. Each site and saddle is converged to 0.03 eV/Å on DFT's own forces, and each saddle's DFT curvature along its path is negative or nearly zero, unless a doubt says otherwise. Forces had an SCF tolerance of 1e-6 eV an atom, which is looser than the default. Each energy had the default, and the program's search for lower electronic states.", "PBEsol": "Converged in the same way at its own lattice constant (+0.1%), with a cutoff of 420 eV. Its points began at r²SCAN+rVV10's, and it had no search of its own for other sites or paths.", "RPBE": "Converged in the same way at its own lattice constant (+3.2%), with a cutoff of 420 eV. Its points began at r²SCAN+rVV10's, and it had no search of its own for other sites or paths.", "search": "The learned potential PET-MAD-S v1.6.0, corrected to this case's 16 r²SCAN+rVV10 points, proposed the structures. From 5 unlike places it found 1 site and traced 1 path between sites, and 2 exchanges with one surface atom, of which DFT followed the lowest if it came within about 0.6 eV of the hops. Every energy here is DFT's, but which sites a saddle joins, and the stability of each point in other directions, rest on that corrected potential.", "left_out": "The energies have no zero-point or thermal part, and no spin–orbit coupling. The cell is neutral, and the surface has no defects but those named."}, "known_errors": ["Against 87 measured barriers on flat faces, mostly of metals, r²SCAN+rVV10's median error is 26% (0.08 eV), more often too high than too low, which misses our mark of 20%. Between cases that share an adatom or a substrate and differ by over 0.1 eV, it has the right order in 169 of 186 pairs, with a mean error of 47% of the mean difference. The measurements have errors too, and those of different laboratories sometimes differ severalfold. On the 67 that all three have, the median errors are 25% in r²SCAN+rVV10, 26% in PBEsol and 19% in RPBE.", "Against 26 measured adsorption energies of metal atoms, nearly all on metals, r²SCAN+rVV10's median error is 26% (0.53 eV; always guessing the measured median gives 15%), and it binds too strongly in 21. That misses our mark of 10%.", "A harder search from other starts, begun on another potential, was made for 24 random cases of this sort. It changed none of 31 barriers by over 0.03 eV, and 2 more had a value in only one of the searches. Rearranged structures are only met by chance, and it met one over 0.1 eV below the usual search's lowest in 1 of those cases. In one its lowest site was 1.6 eV (20%) higher.", "In 15 random cases on flat metals, two more layers with a finer k-mesh and more vacuum changed barriers by a mean of 0.01 eV (2% of their mean size) and at most 0.03 eV, and adsorption energies by a mean of 0.04 eV (1% or less of their mean size) and at most 0.14 eV. In 1 case the larger cell gave no barrier. In one more the two cells' lowest sites were unlike structures, 2.8 eV apart.", "In 11 random cases on flat metals, a wider cell changed barriers by a mean of 0.01 eV (3% of their mean size) and at most 0.07 eV, and adsorption energies by a mean of 0.04 eV (1% of their mean size) and at most 0.11 eV. In one more the two cells' lowest sites were unlike structures, 1.1 eV apart."], "meanings": "An adsorption energy is from the clean slab and the free atom, and is negative where the atom binds. A barrier for hopping is the highest saddle on the lowest route that was found from the adatom's lowest site to a copy of it, less that site's energy. A structure counts as rearranged, and not as a site, if an atom of the slab has left its place, or if the adatom lies over 2 Å below where it would touch the slab from above (by covalent radii). In an exchange the adatom takes a surface atom's place, and that atom becomes the adatom. Its barrier also counts from the lowest site.", "energies_eV": {"barrier for hopping, in the easiest direction": {"r²SCAN+rVV10": 0.738, "PBEsol": 0.803, "RPBE": 0.719}, "barrier for exchange with a surface atom": {"r²SCAN+rVV10": 0.62, "PBEsol": 0.568, "RPBE": 0.43}, "adsorption energy": {"r²SCAN+rVV10": -4.597, "PBEsol": -5.259, "RPBE": -3.815}, "energy after an exchange, from the adatom's lowest site": {"r²SCAN+rVV10": -1.466}}, "agreement_between_methods": ["The barrier for hopping spans 0.084 eV among these 3 methods, or 11% of their mean size.", "The adsorption energy spans 1.444 eV among these 3 methods, or 32% of their mean size.", "Of the easiest hop and exchange, exchange is lower in r²SCAN+rVV10, PBEsol and RPBE.", "They agree on the sign of each energy that more than one of them gives."], "rates_per_second": {"about": "At 25, 100, 250 and 400 °C, for crossing one copy of that saddle from the site that its barrier counts from, by transition-state theory with no tunnelling or recrossing. Every method takes r²SCAN+rVV10's prefactors, which treat the adatom alone, on a held slab, as a quantum harmonic oscillator. The prefactors haven't been checked against measurements, and an error of 0.1 eV in a barrier changes a rate 49-fold at 25 °C and 5.6-fold at 400 °C.", "hopping, in the easiest direction": {"prefactor": "2.4e12, 2.4e12, 2.4e12, 2.4e12 (from vibrations of 2.8, 2.8 and 3.6 THz at the site, and 3.1 and 3.9 THz across the saddle)", "r²SCAN+rVV10": "8.1e-1, 2.6e2, 1.9e5, 7.2e6", "PBEsol": "6.4e-2, 3.4e1, 4.4e4, 2.3e6", "RPBE": "1.7e0, 4.7e2, 2.8e5, 9.9e6", "fastest_over_slowest": "26, 14, 6.4, 4.3"}, "exchange with a surface atom": {"prefactor": "2.4e12, 2.4e12, 2.4e12, 2.4e12 (assumed to be that for hopping in the easiest direction, so these rates may be tenfold off or more)", "r²SCAN+rVV10": "8.0e1, 1.0e4, 2.6e6, 5.5e7", "PBEsol": "6.0e2, 5.1e4, 8.1e6, 1.3e8", "RPBE": "1.3e5, 3.7e6, 1.7e8, 1.4e9", "fastest_over_slowest": "1.6e3, 3.7e2, 68, 26"}}, "routes_in_r²SCAN+rVV10": {"barrier for hopping, in the easiest direction": "Routes of this height span the whole plane. On the corrected potential one of them has 1 move, of 2.5 Å, and advances by (0.0, 2.5) Å.", "barrier for exchange with a surface atom": "On the corrected potential the Cu atom that is pushed out ends 3.7 Å from where the adatom was."}, "sites_and_saddles_in_r²SCAN+rVV10": {"lowest site": {"place": "a fourfold hollow", "nearest_neighbours_A": "4 Cu at 2.45", "height_over_the_clean_slab's_outermost_atom_A": 1.65, "most_displaced_atom_of_the_slab": "Cu, by 0.08 Å", "adatom's_Bader_charge_e": 0.67, "adatom's_Hirshfeld_moment_muB": 1.28, "cell's_moment_muB": 1.67, "change_in_the_work_function_eV": -0.63, "atoms_around_the_adatom_A": "Ta 0.00 0.00 0.00; Cu -1.31 -1.31 -1.61; Cu -1.31 1.31 -1.61; Cu 1.31 1.31 -1.61; Cu 1.31 -1.31 -1.61; Cu 0.00 0.00 -3.37"}, "saddle of the hop": {"energy_over_the_lowest_site_eV": 0.738, "place": "a bridge", "nearest_neighbours_A": "2 Cu at 2.33", "height_over_the_clean_slab's_outermost_atom_A": 1.64, "most_displaced_atom_of_the_slab": "Cu, by 0.27 Å", "adatom's_Bader_charge_e": 0.65, "adatom's_Hirshfeld_moment_muB": 1.74, "cell's_moment_muB": 2.15, "change_in_the_work_function_eV": -0.49, "adatom's_rough_share_of_the_motion_along_the_path": 0.91, "atoms_around_the_adatom_A": "Ta 0.00 0.00 0.00; Cu 1.47 0.00 -1.80; Cu -1.47 0.00 -1.80; Cu -1.24 2.42 -1.51; Cu 1.24 2.42 -1.51; Cu 1.24 -2.42 -1.51; Cu -1.24 -2.42 -1.51; Cu 0.00 1.26 -3.39; Cu 0.00 -1.26 -3.39; Cu 3.83 0.00 -1.66; Cu -3.83 0.00 -1.66"}, "saddle of the exchange": {"energy_over_the_lowest_site_eV": 0.62, "nearest_neighbours_A": "2 Cu at 2.39, 1 Cu at 2.41, 1 Cu at 2.53, 1 Cu at 2.76", "height_over_the_clean_slab's_outermost_atom_A": 1.15, "most_displaced_atom_of_the_slab": "Cu, by 1.31 Å, with its neighbours 2 Cu at 2.25, 1 Ta at 2.41, 1 Cu at 2.51 Å", "adatom's_Bader_charge_e": 0.86, "adatom's_Hirshfeld_moment_muB": 0.87, "cell's_moment_muB": 1.09, "change_in_the_work_function_eV": -0.2, "adatom's_rough_share_of_the_motion_along_the_path": 0.28, "atoms_around_the_adatom_A": "Ta 0.00 0.00 0.00; Cu -1.06 1.80 -1.16; Cu 1.80 -1.06 -1.16; Cu -1.68 -1.68 -0.40; Cu 1.61 1.61 -1.11; Cu 0.28 0.28 -2.73; Cu -2.18 0.34 -2.82; Cu 0.34 -2.18 -2.83; Cu -0.78 -3.61 -1.14; Cu -3.61 -0.78 -1.14; Cu -3.48 1.67 -1.15; Cu 1.67 -3.48 -1.15; Cu 2.84 0.34 -2.90; Cu 0.34 2.84 -2.90; Cu -2.15 -2.15 -2.82"}, "end of the exchange": {"energy_over_the_lowest_site_eV": -1.466, "nearest_neighbours_A": "1 Cu at 2.51, 2 Cu at 2.57, 1 Cu at 2.61, 4 Cu at 2.62, 1 Cu at 2.65", "height_over_the_clean_slab's_outermost_atom_A": 0.2, "most_displaced_atom_of_the_slab": "Cu, by 2.58 Å, with its neighbours 1 Cu at 2.40, 2 Cu at 2.45, 1 Ta at 2.51 Å", "place": "in the place of the atom that it pushed out", "adatom's_Bader_charge_e": 1.11, "adatom's_Hirshfeld_moment_muB": 0.0, "change_in_the_work_function_eV": -0.12, "atoms_around_the_adatom_A": "Ta 0.00 0.00 0.00; Cu -1.41 -1.41 1.53; Cu 2.56 -0.06 -0.20; Cu -0.06 2.56 -0.20; Cu 1.21 1.22 -1.96; Cu -0.06 -2.61 -0.12; Cu 1.20 -1.31 -1.92; Cu -2.62 -0.06 -0.12; Cu -1.31 1.21 -1.92; Cu -1.30 -1.29 -1.92; Cu 2.42 2.42 -0.17; Cu 2.43 -2.55 -0.17; Cu -2.55 2.44 -0.17; Cu -2.60 -2.60 -0.18; Cu -0.05 -0.05 -3.72"}}, "clean_surface": {"work_function_eV": {"r²SCAN+rVV10": 4.6, "PBEsol": 4.63, "RPBE": 4.31}, "top_layer's_d_band_centre_from_the_Fermi_level_eV": {"r²SCAN+rVV10": {"Cu": -2.51}}}, "free_atom": {"moment_muB": {"r²SCAN+rVV10": 3.0, "PBEsol": 3.0, "RPBE": 3.0}}, "notes_on_the_results": {"doubts": ["The methods give the adatom unlike spins at its lowest site, with 1.3 μB in r²SCAN+rVV10, 0.0 μB in PBEsol and 1.1 μB in RPBE."]}, "run_times": ["r²SCAN+rVV10 relaxation of a bulk metal in the DFT code (1 atoms): 8 s on 8 vCPUs (AMD EPYC).", "r²SCAN+rVV10 relaxation of a clean slab (80 atoms): 375 s on 16 vCPUs (AMD EPYC).", "search for sites and paths on the learned potential PET-MAD-S v1.6.0 (81 atoms): 132 s on 8 vCPUs (AMD EPYC).", "r²SCAN+rVV10 single points that steer the search in the DFT code, 4 runs (81 atoms): 253 to 478 s each on 16 vCPUs (Intel Xeon, Intel Xeon 6975P-C).", "search for sites and paths on the learned potential PET-MAD-S v1.6.0, corrected to the DFT points so far, 2 runs (81 atoms): 255 to 469 s each on 8 vCPUs (AMD EPYC).", "r²SCAN+rVV10 points that settle a minimum, and its search for lower states, in the DFT code, 2 runs (81 atoms): 744 to 890 s each on 16 vCPUs (Intel Xeon, Intel Xeon 6975P-C).", "r²SCAN+rVV10 points that settle a saddle, and its search for lower states, in the DFT code, 2 runs (81 atoms): 868 to 1,132 s each on 16 vCPUs (AMD EPYC, Intel Xeon).", "r²SCAN+rVV10 single point of a clean slab, with the search for lower states, in the DFT code (80 atoms): 395 s on 16 vCPUs (AMD EPYC).", "r²SCAN+rVV10 states of a free atom in the DFT code (1 atoms): 49 s on 8 vCPUs (AMD EPYC).", "r²SCAN+rVV10 single points for the adatom's vibrations in the DFT code, 2 runs (81 atoms): 545 to 615 s each on 16 vCPUs (AMD EPYC).", "PBEsol relaxation of a bulk metal in the DFT code (1 atoms): 7 s on 8 vCPUs (AMD EPYC).", "PBEsol relaxation of a clean slab, 2 runs (80 atoms): 21 to 191 s each on 16 vCPUs (AMD EPYC).", "PBEsol single point of a clean slab, with the search for lower states, in the DFT code (80 atoms): 195 s on 16 vCPUs (AMD EPYC).", "PBEsol states of a free atom in the DFT code (1 atoms): 16 s on 8 vCPUs (AMD EPYC).", "PBEsol points that settle a minimum, and its search for lower states, in the DFT code (81 atoms): 1,863 s on 16 vCPUs (Intel Xeon Platinum 8488C).", "PBEsol points that settle a saddle, and its search for lower states, in the DFT code, 2 runs (81 atoms): 579 to 2,542 s each on 16 vCPUs (AMD EPYC, Intel Xeon).", "RPBE relaxation of a bulk metal in the DFT code (1 atoms): 6 s on 8 vCPUs (AMD EPYC).", "RPBE relaxation of a clean slab, 2 runs (80 atoms): 19 to 221 s each on 16 vCPUs (AMD EPYC).", "RPBE single point of a clean slab, with the search for lower states, in the DFT code (80 atoms): 235 s on 16 vCPUs (AMD EPYC).", "RPBE states of a free atom in the DFT code (1 atoms): 17 s on 8 vCPUs (AMD EPYC).", "RPBE points that settle a minimum, and its search for lower states, in the DFT code (81 atoms): 413 s on 16 vCPUs (AMD EPYC).", "RPBE points that settle a saddle, and its search for lower states, in the DFT code, 2 runs (81 atoms): 589 to 801 s each on 16 vCPUs (AMD EPYC, Intel Xeon 6975P-C)."]}